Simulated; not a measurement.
{"formula": "YbS", "space_group": "Fm-3m", "property": "the elastic constants, and the bulk, shear and Young's moduli", "method": {"name": "small strains, starting from the crystal as relaxed in vdW-DF3-opt2", "program": "VASP 6.6.1", "run_in": "vdW-DF3-opt2", "as_run": ["VASP strained the relaxed crystal, in vdW-DF3-opt2."], "in_general": "The cell is strained slightly along each independent direction, its atoms are relaxed, and the elastic constants are read from the stresses, in the ground state's own method and magnetic order. The moduli are Hill's means for a dense polycrystal at 0 K. They say how a perfect crystal gives at first, and nothing of when it yields or breaks. Our DFT code, VASP or ABINIT gives the forces and stresses, and our own scripts fit the constants to them. Outside our DFT code they also relax the atoms, and they correct VASP's stress for its cutoff."}, "notes": ["VASP strained the relaxed crystal, in vdW-DF3-opt2."], "structure": {"cell": {"a": 5.515}, "sites": [["Yb", "4a", 0, 0, 0], ["S", "4b", 0.5, 0.5, 0.5]], "relaxed_in": "vdW-DF3-opt2", "starting_structure": "a measured one from the Crystallography Open Database"}, "values": {"bulk_modulus_in_GPa": 69, "shear_modulus_in_GPa": 55, "Young's_modulus_in_GPa": 131}, "notes_on_the_results": {"notes": ["Elastic constants in GPa (atoms relaxed under strains of about 2%): C₁₁ = 189, C₁₂ = 9.9, C₄₄ = 39.3.", "A polycrystal, by Hill's mean: bulk modulus 69.5 GPa, shear modulus 55.0 GPa, Young's modulus 131 GPa, Poisson's ratio 0.19."]}, "run_times": {"this_calculation": ["The learned potential PET-OMat, finite-difference Hessian to precondition DFT's relaxation, 2 runs (2 atoms): 1 s each on 4 vCPUs (AMD EPYC).", "VASP, vdW-DF3-opt2 relaxation in a fixed cell for the elastic constants, 2 runs (2 atoms, 21×21×21 k-mesh, 1 step): 3.3 to 3.4 min each on 16 vCPUs (Intel Xeon).", "Together these used 1.8 vCPU-hours."]}}